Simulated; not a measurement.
{"formula": "Hf3NiRu2GaAl2", "space_group": "Amm2", "property": "Bader charges", "method": {"name": "r²SCAN, with Bader's analysis of the density", "program": "our DFT code", "known_error": "In our tests on over 100 crystals, our DFT code's and VASP's mean charges of an element differed by 0.01 e in the median, and by about 0.3 e at most, in perchlorates, where our DFT code's match a calculation with all the electrons."}, "notes": ["A Bader charge is not an oxidation state: in a salt it's usually smaller, and in an alloy it also counts how the atoms share the space.", "Our own script averages the atoms' charges, and gives any maximum of the density on a bond between two like atoms of a non-metal or metalloid to those atoms.", "Electrons between the atoms, as in an electride, count as an atom's unless the density has a maximum there.", "The values leave out spin–orbit coupling."], "structure": {"cell": {"a": 3.306, "b": 12.383, "c": 7.13}, "sites": [["Hf", "2a", 0, 0, 0], ["Hf", "4d", 0, 0.1975, 0.3947], ["Ni", "2a", 0, 0, 0.597], ["Ru", "4e", 0.5, 0.1689, 0.0933], ["Ga", "2b", 0.5, 0, 0.3421], ["Al", "4e", 0.5, 0.1249, 0.7233]], "relaxed_in": "r²SCAN", "starting_structure": "a calculated one from the Open Quantum Materials Database"}, "values": {"mean_charges_e": {"Hf": 1.55, "Ni": -2.34, "Ru": -2.29, "Ga": -0.27, "Al": 1.28}, "mean_basin_volumes_Å3": {"Hf": 13.7, "Ni": 21.2, "Ru": 24.3, "Ga": 16.0, "Al": 9.4}}, "ground_state": {"method": "r²SCAN", "program": "our DFT code", "energy_above_hull_meV_per_atom": 60, "magnetic_order": "none"}, "run_times": {"this_property": ["Our DFT code, r²SCAN single point with Bader charges (9 atoms, 600 k-points): 57 s on 4 vCPUs (AMD EPYC)."]}}